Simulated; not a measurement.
{"material": "amorphous Si₉₀Ba₁₀ oxynitride with 71% N", "family": "silicate glasses and oxynitrides", "design": {"base": "Si", "second": "Ba", "second_percent": 10, "third": null, "third_percent": 0, "fourth": null, "fourth_percent": 0, "nitrogen": 71}, "nominal_atomic_percent": {"Ba": 4.16, "N": 41.44, "O": 16.93, "Si": 37.47}, "method": "One cell of this glass, which learned potentials quenched from the melt and DFT then relaxed. One cell's values scatter about the glass's. Springs kept the hot anions from pairing. So fast a quench leaves more disorder than a real glass has, and the composition may really crystallise or unmix. VASP then calculated the cells in r²SCAN+rVV10 at one k-point, without spin. A cell counts as relaxed if no force is over 0.15 eV/Å. A learned potential proposes how the ions follow a strain or a field, and directions in which it slides are pinned. That can leave one cell's modulus a fifth too high. The moduli are Voigt's averages, an upper bound. Neighbours are counted within 1.32 times the cation's usual distance to its three nearest anions, and their means are over the cations. The mean bond length averages each kind of bond's median. The formation energy is from the elements' crystals and molecules, whose runs had their own cutoff and k-meshes, with no correction. The electrons' responses are plain r²SCAN's. The spectrum is of independent electrons on a finer mesh, with the empty bands raised by HSE06's shift. Tauc's line is fitted where α is 30,000 to 200,000 per cm, and no gap is given where it ends well below the cells' lowest transitions. The index is at 633 nm, from ε∞ in a finite field, with that spectrum's dispersion.", "check_against_measurements": {"summary": "Against measurements on dense films and bulk glasses of oxides and oxynitrides, this method's mean error, and its root-mean-square error in a change, were: density 1% low and 5% (45 cases); Young's modulus 18% low and 21% (29 cases); index 1% high and 3% (34 cases); dielectric constant κ 3% low and 37% (76 cases); Tauc gap 13% low and 23% (31 cases, and 1 with no value). Over amorphous materials of all sorts, they were 1% high and 2% for 50 bond lengths, and 1% high and 13% for 53 coordination numbers. No formation energy or thermal conductivity was compared.", "properties": {"density": {"bar": "met", "least_change_taken_as_resolved": "12%"}, "Young's modulus": {"bar": "missed, with an error in a change of 21% (23% among films), against a bar of 11% and 64% for predicting no change", "least_change_taken_as_resolved": "26%"}, "refractive index": {"bar": "missed, with an error in a change of 4.1% among films, against a bar of 3.5% and 19% for predicting no change", "least_change_taken_as_resolved": "7%"}, "dielectric constant κ": {"bar": "missed, with an error in a change of 37% (45% among films), against a bar of 15% and 90% for predicting no change", "least_change_taken_as_resolved": "45%"}, "Tauc gap": {"bar": "missed, with an error in a change of 23%, against a bar of 9% and 39% for predicting no change", "least_change_taken_as_resolved": "26%"}, "mean bond length": {"bar": "missed, with an error in a change of 2.7% among films, against a bar of 2% and 22% for predicting no change", "least_change_taken_as_resolved": "4%"}, "mean coordination number": {"bar": "missed, with an error in a change of 13% (15% among films), against a bar of 10% and 69% for predicting no change", "least_change_taken_as_resolved": "17%"}}}, "atoms_in_the_cell": {"Ba": 5, "N": 40, "O": 17, "Si": 36}, "density_g_per_cm3": 3.322, "youngs_modulus_gpa": 136.375, "mean_coordination": 4.293, "mean_bond_length_angstrom": 1.938, "formation_energy_ev_per_atom": -1.636, "static_dielectric_constant": 8.234, "refractive_index": 1.891, "tauc_gap_ev": 4.433, "bulk_modulus_gpa": 90.768, "shear_modulus_gpa": 54.568, "electronic_dielectric_constant": 3.479, "hse06_gap_between_levels_at_gamma_ev": 3.898, "failures": [], "structure_from_the_learned_potential": {"cubic_cell_side_angstrom": 10.822, "positions_angstrom": {"Ba": [[10.426, 9.615, 1.445], [1.838, 6.563, 10.261], [9.445, 10.458, 8.955], [5.278, 9.205, 0.26], [6.128, 5.691, 10.394]], "N": [[5.424, 0.875, 6.212], [1.582, 7.646, 6.021], [1.054, 1.117, 0.719], [5.926, 5.104, 4.33], [4.55, 10.652, 3.877], [1.222, 2.431, 5.037], [8.177, 6.585, 3.812], [8.117, 3.565, 4.182], [0.821, 8.944, 9.989], [4.199, 6.842, 0.784], [1.332, 5.402, 7.045], [2.312, 2.882, 9.86], [7.67, 5.347, 6.412], [5.843, 2.432, 3.621], [9.716, 5.342, 8.421], [10.373, 3.174, 3.093], [0.761, 5.372, 4.376], [4.101, 9.088, 6.143], [10.803, 3.04, 8.461], [4.223, 7.884, 3.442], [6.314, 7.679, 5.641], [10.14, 5.782, 1.999], [7.148, 2.555, 6.346], [4.104, 3.292, 5.437], [3.867, 6.211, 5.633], [3.603, 4.966, 3.079], [3.352, 1.955, 2.404], [5.268, 3.136, 9.18], [7.144, 0.998, 8.686], [1.561, 3.932, 1.478], [1.175, 0.527, 8.515], [9.984, 3.925, 5.995], [3.501, 7.176, 8.179], [10.317, 3.551, 0.156], [0.087, 10.177, 5.554], [7.848, 10.234, 6.567], [9.769, 7.02, 6.062], [3.018, 10.088, 1.678], [9.503, 1.109, 4.663], [10.821, 7.903, 3.781]], "O": [[7.328, 4.7, 1.996], [8.033, 10.48, 0.465], [1.903, 6.853, 2.236], [2.438, 2.779, 7.384], [8.013, 3.565, 9.271], [7.991, 7.674, 7.841], [2.889, 0.732, 5.805], [2.232, 9.413, 4.156], [6.991, 2.22, 0.261], [4.157, 3.815, 0.718], [8.654, 9.166, 4.377], [7.89, 7.051, 0.996], [5.852, 0.538, 1.724], [3.416, 9.782, 8.878], [1.015, 0.503, 3.194], [5.786, 8.917, 8.11], [8.344, 1.477, 2.298]], "Si": [[5.64, 2.4, 5.419], [1.475, 2.132, 8.509], [7.356, 0.926, 1.14], [8.786, 6.309, 7.311], [0.204, 3.751, 4.594], [6.713, 3.928, 3.346], [3.145, 3.669, 2.063], [10.671, 4.169, 1.733], [3.616, 6.625, 2.303], [0.523, 6.349, 5.806], [6.787, 2.417, 9.47], [9.601, 3.849, 9.448], [0.019, 4.389, 7.43], [3.945, 3.142, 10.085], [2.144, 0.714, 1.935], [4.867, 1.21, 2.873], [8.993, 2.271, 3.517], [4.249, 10.688, 5.55], [4.125, 8.692, 7.845], [3.498, 9.465, 3.146], [0.562, 6.445, 3.043], [9.139, 10.386, 5.348], [6.958, 8.653, 6.959], [1.022, 8.835, 4.975], [2.712, 2.354, 5.867], [4.608, 7.732, 5.14], [1.108, 2.707, 0.301], [8.348, 6.082, 2.153], [7.006, 6.197, 5.057], [9.279, 7.663, 4.504], [8.252, 3.794, 5.865], [4.249, 4.853, 4.671], [6.928, 0.943, 7.058], [1.785, 10.02, 9.261], [0.445, 0.881, 4.659], [2.693, 6.566, 6.856]]}}, "structure_relaxed_by_dft": {"cubic_cell_side_angstrom": 10.814, "positions_angstrom": {"Ba": [[10.404, 9.621, 1.473], [1.817, 6.532, 10.25], [9.432, 10.344, 8.949], [5.335, 9.152, 0.293], [6.12, 5.64, 10.387]], "N": [[5.419, 0.873, 6.218], [1.578, 7.654, 6.036], [1.027, 1.107, 0.727], [5.921, 5.106, 4.324], [4.552, 10.651, 3.871], [1.233, 2.44, 5.018], [8.172, 6.596, 3.805], [8.107, 3.574, 4.184], [0.811, 8.917, 9.998], [4.202, 6.817, 0.767], [1.338, 5.4, 7.031], [2.298, 2.836, 9.857], [7.668, 5.348, 6.41], [5.833, 2.437, 3.628], [9.712, 5.342, 8.415], [10.358, 3.187, 3.091], [0.761, 5.384, 4.367], [4.107, 9.079, 6.145], [10.798, 3.036, 8.453], [4.242, 7.881, 3.422], [6.321, 7.678, 5.644], [10.129, 5.797, 1.987], [7.145, 2.553, 6.344], [4.099, 3.299, 5.437], [3.865, 6.219, 5.625], [3.599, 4.961, 3.073], [3.345, 1.959, 2.392], [5.267, 3.106, 9.181], [7.16, 0.979, 8.689], [1.55, 3.934, 1.468], [1.158, 0.495, 8.501], [9.986, 3.934, 5.986], [3.503, 7.171, 8.184], [10.298, 3.546, 0.151], [0.092, 10.178, 5.541], [7.842, 10.227, 6.558], [9.756, 7.029, 6.063], [3.011, 10.079, 1.663], [9.503, 1.132, 4.672], [0.011, 7.902, 3.797]], "O": [[7.325, 4.704, 1.991], [8.015, 10.454, 0.484], [1.905, 6.854, 2.227], [2.428, 2.761, 7.385], [7.997, 3.572, 9.241], [7.98, 7.673, 7.853], [2.883, 0.732, 5.799], [2.25, 9.398, 4.152], [7.03, 2.231, 0.258], [4.137, 3.818, 0.702], [8.656, 9.184, 4.355], [7.865, 7.065, 0.988], [5.829, 0.561, 1.696], [3.415, 9.77, 8.891], [1.014, 0.5, 3.193], [5.785, 8.916, 8.119], [8.321, 1.467, 2.32]], "Si": [[5.633, 2.402, 5.425], [1.459, 2.102, 8.498], [7.348, 0.93, 1.143], [8.779, 6.313, 7.31], [0.215, 3.764, 4.584], [6.708, 3.931, 3.346], [3.137, 3.669, 2.055], [10.653, 4.173, 1.725], [3.619, 6.616, 2.293], [0.518, 6.357, 5.799], [6.792, 2.405, 9.457], [9.589, 3.847, 9.431], [0.029, 4.385, 7.423], [3.93, 3.11, 10.073], [2.139, 0.711, 1.928], [4.859, 1.218, 2.87], [8.985, 2.282, 3.522], [4.245, 10.679, 5.548], [4.128, 8.688, 7.848], [3.508, 9.46, 3.131], [0.562, 6.454, 3.034], [9.138, 10.399, 5.344], [6.953, 8.658, 6.958], [1.037, 8.84, 4.979], [2.711, 2.357, 5.863], [4.621, 7.733, 5.128], [1.094, 2.695, 0.303], [8.337, 6.094, 2.149], [7.003, 6.194, 5.053], [9.273, 7.675, 4.502], [8.249, 3.794, 5.865], [4.246, 4.86, 4.666], [6.926, 0.942, 7.061], [1.781, 9.995, 9.262], [0.455, 0.889, 4.659], [2.696, 6.571, 6.852]]}}, "run_times": ["melt and quench on the learned potential PET-MAD-S 1.6 (with VASP's single points, to correct its pressure), 6 runs (98 to 101 atoms): 6,258 to 6,778 s each on 4 vCPUs (AMD EPYC).", "r²SCAN+rVV10 relaxation in VASP, 6 runs (98 to 101 atoms): 233 to 662 s each on 16 vCPUs (AMD EPYC, Intel Xeon).", "r²SCAN response to a field in VASP, 4 runs (98 to 101 atoms): 668 to 1,296 s each on 16 vCPUs (AMD EPYC, Intel Xeon).", "r²SCAN+rVV10 force constants in VASP, 4 runs (98 to 101 atoms): 380 to 764 s each on 16 vCPUs (AMD EPYC, Intel Xeon).", "r²SCAN+rVV10 elastic constants in VASP, 6 runs (98 to 101 atoms): 618 to 1,226 s each on 16 vCPUs (AMD EPYC, Intel Xeon).", "HSE06 levels in VASP, 4 runs (98 to 101 atoms): 155 to 262 s each on 16 vCPUs (AMD EPYC).", "r²SCAN optical spectrum in VASP, 4 runs (98 to 101 atoms): 501 to 914 s each on 16 vCPUs (AMD EPYC, Intel Xeon)."]}